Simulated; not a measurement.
{"formula": "K2Dy2NpSe6", "space_group": "C2/m", "property": "orbital make-up of the electronic states", "method": {"name": "r²SCAN+rVV10, with Löwdin's projections of the states", "program": "Our DFT code (and our DFT code for the ground state's spin–orbit coupling)", "known_error": "In our tests on 61 crystals, our DFT code and VASP agreed within 0.05 eV on a centre and 1 point on a share nine times in ten, but another choice of orbitals often changes a share by 10 to 60% of itself, and typically moves a centre by 0.1 eV, or by 0.3 for an early metal's d and 0.7 for a metal's p."}, "notes": ["Our DFT code projects the states on free atoms' orbitals, made orthogonal by Löwdin's method, and our own script averages over energy, so counts and shares are approximate.", "A shell's centre is the mean energy of the middle 80% of its filled states, over all its element's atoms, and its marks are the means around their 10% and 90% points. Its count includes its share of the bonds, so a formally empty shell has one too.", "Energies are from the valence-band top, and states are counted down to −12 eV, or −17 for K 3p, Dy 5d, Np 6d and Se 4p. A shell may have gaps between its marks, so its centre is a mean and needn't be a level. Weight in a distant band can pull a mark far out, and the centre too.", "In reality the 5f states of Np are much changed by spin–orbit coupling and by correlation, which are left out, so their figures are only a rough guide.", "The shares of the highest filled and the lowest empty state are means over any states that are degenerate with them. Those within 0.3 eV can differ, since a flatter band nearby can outweigh that state.", "The rest of the states lies in shells that aren't named, such as most elements' outer s, or in no orbital, as between the atoms. Most metals' empty p shells aren't projected on, so their neighbours' counts and shares take in part of that weight.", "The d shells of Dy and Np are wide enough to take in part of the neighbours' states, so their weight in the filled states can be too high.", "These states are calculated without spin–orbit coupling, which would split Se 4p.", "The remaining notes are on the crystal's structure and ground state.", "Dy is calculated as trivalent, with its 4f electrons held in the core, so their moment and levels are left out. Its PAW file is pslibrary's, regenerated with an added f projector that was set by agreement with VASP.", "A partly filled 5f shell has several states in r²SCAN, and a calculation can end in one that is up to 0.1 eV per atom above the lowest, with another gap and another ranking of the magnetic orders.", "The ground state's moments on neptunium are the spins alone, without the orbital moments that spin–orbit coupling brings. The real moments on neptunium, and their order, may be quite different, or they may vanish.", "r²SCAN puts the filled 5f levels of neptunium too high and the empty ones too low, so the real gap may be much wider than r²SCAN's.", "With spin–orbit coupling a gap in r²SCAN+rVV10 is usually too narrow, so it needn't be nearer the real one than the gap without.", "r²SCAN+rVV10 can choose the wrong magnetic order, or give one to a crystal that really has none."], "structure": {"cell": {"a": 7.157, "b": 12.386, "c": 8.037, "beta": 107.44}, "sites": [["K", "4g", 0, 0.1683, 0], ["Dy", "4h", 0, 0.3334, 0.5], ["Np", "2c", 0, 0, 0.5], ["Se", "4i", 0.2613, 0, 0.2962], ["Se", "8j", 0.2338, 0.1651, 0.7041]], "relaxed_in": "r²SCAN+rVV10", "starting_structure": "a calculated one from the Alexandria database"}, "values": {"filled_shells": {"K 3p": {"electrons_per_atom": 6.0, "centre_eV": -13.09, "lower_mark_eV": -13.2, "upper_mark_eV": -12.9}, "Dy 5d": {"electrons_per_atom": 1.8, "centre_eV": null, "lower_mark_eV": null, "upper_mark_eV": -1.0}, "Np 6d": {"electrons_per_atom": 2.3, "centre_eV": null, "lower_mark_eV": null, "upper_mark_eV": -1.3}, "Np 5f": {"electrons_per_atom": 3.9, "centre_eV": -0.48, "lower_mark_eV": -1.5, "upper_mark_eV": -0.1}, "Se 4p": {"electrons_per_atom": 4.7, "centre_eV": -1.52, "lower_mark_eV": -2.7, "upper_mark_eV": -0.5}}, "shares_within_0.3_eV_of_the_valence_band_top_percent": {"Np 5f": 65, "Se 4p": 32, "Dy 5d": 2, "the rest": 1}, "shares_within_0.3_eV_of_the_conduction_band_bottom_percent": {"Np 5f": 77, "Se 4p": 14, "Dy 5d": 6, "the rest": 3}, "shares_of_the_highest_filled_state_percent": {"Np 5f": 63, "Se 4p": 33, "Dy 5d": 2, "Np 6d": 1, "the rest": 2}, "shares_of_the_lowest_empty_state_percent": {"Np 5f": 80, "Dy 5d": 10, "Se 4p": 7, "the rest": 2}}, "ground_state": {"method": "r²SCAN+rVV10", "program": "Our DFT code, and our DFT code for spin–orbit coupling", "energy_above_hull_meV_per_atom": 22, "magnetic_order_without_4f_moments": "antiferromagnetic"}, "notes_on_the_results": {"notes": ["Part of Dy 5d lies far down, among the s bands, which pull its lower mark down to −10.6 eV, and can pull its centre too, which comes out at −2.59 eV, so neither is given as a value.", "Part of Np 6d lies far down, among the s bands, which pull its lower mark down to −11.6 eV, and can pull its centre too, which comes out at −3.30 eV, so neither is given as a value.", "The highest energy at which K 3p holds most of the states is −12.99 eV, and the next band begins 0.70 eV above that.", "The remaining notes are on the crystal's structure and ground state.", "The spins lie 7.2 Å or more apart and hardly couple, so they would be paramagnetic at all but the lowest temperatures.", "The earlier builds can't add it with PAW files that hold 4f electrons in the core. The runs started from the ground state's moments, but not from its filling of the f orbitals, and may have ended in another. The two runs' gaps are 1.36 eV with the coupling and 1.54 eV without it, and the gap that is given adds that change to the ground state's own. The run with the coupling was started afresh, and also from the state without it. The starts ended within 0.1 meV per atom of each other, and the first is given."]}, "run_times": {"this_property": ["Our DFT code, r²SCAN+rVV10 single point with density of states (22 atoms, 48 k-points, 320-point k-mesh for the density of states, spin-polarised): 5.0 min on 16 vCPUs (Intel Xeon)."]}}